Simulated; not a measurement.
{"formula": "Na3AgO2", "space_group": "Ibam", "property": "point defect", "of": {"defect": "F on O's site"}, "method": {"name": "r²SCAN supercell at one k-point, searched from several starting structures in PBEsol, corrected for its size, and set against HSE06's band edges", "program": "VASP 6.6.1, with our DFT code for the band edges and the permittivity, and pydefect 0.10.1 for the correction"}, "notes": ["Charges from +1 to −1 were calculated, in a supercell of 60 atoms whose images lie 10.2 Å apart. There, at one mean-value k-point, away from Γ, VASP relaxed twelve defect structures with PBEsol, and then, with r²SCAN, the best at each charge that the defect held. A relaxation stops, often at its first step in the second functional, once it is predicted to gain under 4 meV more in the first or 8 meV in the second, and that gain is counted. One that runs out of steps may have up to 50 meV left. The size correction (after Kumagai and Oba) uses a static permittivity of 6.8 to 7.1 by axis.", "F₂ and O₂ are taken as no richer than at 1000 K and 1 bar, and all else is at 0 K.", "Only the nearest neighbours are listed, so longer bonds may be left out.", "The remaining notes are on the crystal's structure and ground state.", "r²SCAN puts Cu's and Ag's filled d levels too high, so such a compound's gap is typically 0.8 to 1.5 eV too narrow, and can close."], "caution": "Some of these results are doubtful; see the notes after them.", "structure": {"cell": {"a": 5.432, "b": 10.843, "c": 5.882}, "sites": [["Na", "4a", 0, 0, 0.25], ["Na", "8g", 0, 0.2604, 0.25], ["Ag", "4d", 0.5, 0, 0], ["O", "8j", 0.2258, 0.1353, 0]], "relaxed_in": "r²SCAN", "starting_structure": "a measured one from the Crystallography Open Database"}, "values": {"host_band_gap_eV": 2.28, "stable_charges": [1, 0], "further_charges_may_be_stable": true, "transition_levels": [{"charges": "+1/0", "above_valence_band_eV": null, "below_conduction_band_eV": null}], "formation_energy_with_fermi_level_at_valence_band_top_eV": {"+1": 0.63, "0": null, "-1": 4.37}, "formation_energy_with_fermi_level_in_mid_gap_eV": 1.77, "growth_for_these_energies": {"favours_the_defect": "most", "chemical_potentials_from_elements_at_0_K_eV": {"F": -4.74, "O": -1.73}, "in_equilibrium_with": ["elemental Ag", "solid Na₂O from the Materials Project", "solid NaF from the Materials Project"]}, "unpaired_electrons": {"+1": 0, "0": 1}}, "ground_state": {"method": "r²SCAN", "program": "our DFT code", "energy_above_hull_meV_per_atom": 0, "magnetic_order": "none"}, "notes_on_the_results": {"notes": ["Aligned by the mean electrostatic potential, HSE06's valence-band top lies 0.53 eV below r²SCAN's, and its conduction-band bottom 0.20 eV above r²SCAN's, whose gap is 1.55 eV with the supercell's settings. Unless it is said below, a deep level stays put while those edges move, so its depth changes by that edge's shift.", "It isn't known whether the defect can turn negative.", "At a charge of +1, it has 1 Ag at 2.29 Å and 6 Na at 2.35 to 2.57 Å, where O had 1 Ag at 2.09 Å and 6 Na at 2.35 to 2.41 Å. At a charge of 0 the defect has the localised electron. 31% of its orbital is on one Ag, with 13% on one O and 17% in all on two more Ag nearby. The first Ag's bond to O, of 2.08 Å, lengthens by 0.10 Å, and its bond to F, of 2.29 Å, lengthens by 0.44 Å.", "At a charge of −1 it or the atoms near it can rearrange, but the best such structure that was found misses being stable by 0.29 eV where it comes nearest: it has 4 Na at 2.12 to 2.21 Å, where O had 1 Ag at 2.09 Å and 6 Na at 2.35 to 2.41 Å (of which 2 Na are now 3.07 Å away and 1 Ag is now 3.05 Å away), and lies 1.0 Å off the site.", "The following capture's numbers are only for information, and aren't settled, since the energy of one of its two charges isn't. At a charge of 0 the defect can capture a hole from the valence-band top, which frees 1.17 eV. The atoms then move, by 2.6 amu^½ Å in mass-weighted distance, and give 0.60 eV to phonons, so the emission peaks at 0.57 eV. Of that relaxation, 0.20 eV is the correction for the cell's size, mostly for the ions' polarisation beyond it. The motion and its forces are only those within the cell. By the forces that set off that motion, the phonons' mean energy is 36 meV, and so the Huang–Rhys factor is 17. That makes the band 0.35 eV wide at half its height in the cold, and 0.45 eV at 300 K. The two states' parabolas cross 0.14 eV up, which is the classical barrier to capture without light. Any error in HSE06's gap passes into these energies.", "At a charge of 0 the electron is loosely trapped. In our tests such ones came out up to 1.1 eV deeper than in HSE06, so that charge's energy and levels aren't settled.", "These numbers aren't settled, and are only for information. With the Fermi level at the valence-band top, the formation energy came out at 1.80 eV at a charge of 0. A localised carrier's energy is from an orbital of the distorted cell without it, and moves with its band edge from r²SCAN to HSE06. Counted from the valence-band top, the runs put the level (+1/0) at 1.17 eV.", "The remaining notes are on the crystal's structure and ground state.", "Learned potentials relaxed some other structures of this formula and put them higher, and DFT didn't calculate them, so one may still be lower."], "on_the_method": {"known_error": "Twenty donors' levels were 0.15 eV from measured ones on average, but the seven deeper than 0.1 eV were 0.4 off and the worst 1.4; formation energies were 0.5 eV off for Schottky and Frenkel pairs, nearly all in halides, and a like calculation of neutral oxygen vacancies was 0.8 eV off."}}, "run_times": {"this_property": ["Our DFT code, r²SCAN single point (12 atoms, 72 k-points): 8 s on 4 vCPUs (AMD EPYC).", "Our DFT code, HSE06 single point with band energies (12 atoms, 75 k-points, bands at 1 k-point): 37 s on 16 vCPUs (AMD EPYC).", "Our DFT code, r²SCAN single point with band energies (12 atoms, 135 k-points, bands at 4 k-points): 12 s on 4 vCPUs (AMD EPYC).", "Our DFT code, r²SCAN DFPT Γ-point phonons, permittivity and Born charges with their ground state (12 atoms, 96 k-points, further k-points of its own for the field's response): 38 s on 16 vCPUs (AMD EPYC).", "pydefect, finite-size charge corrections, 16 runs: 2 to 3 s each on 4 vCPUs, summing to 37 s.", "Its runs, timed or not, include those on the perfect crystal, and any on an element, but not those behind its hull of competing phases."]}}